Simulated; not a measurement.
{"formula": "BaMnSnS4", "space_group": "Fdd2", "property": "altermagnetism and spin splitting", "method": {"name": "r²SCAN+rVV10", "program": "dft", "known_error": "Its classing of a given order agreed with a second analysis for all 137 antiferromagnets in our tests, and r²SCAN overstated the largest splitting by 40% in the one metal that we set against photoemission (Yang et al., arXiv:2405.12575)."}, "notes": ["These values belong to the calculated collinear order, which may well not be the real one, and another order would have others.", "In the calculated order, spins are parallel out to 5.84 Å, and opposed in all of the Mn1–Mn2 pairs at 6.07 Å and in all at 6.25 Å. An element's sites are numbered as they come in the structure. The real crystal's pattern can be another.", "The remaining notes are on the crystal's structure and ground state.", "Without a U, the gap in r²SCAN+rVV10 of a compound with moments on an open d shell can be several times too narrow.", "r²SCAN+rVV10 can choose the wrong magnetic order, or give one to a crystal that really has none."], "values": {"is_altermagnet": true, "largest_spin_moment_within_a_sphere_μB": 4.18, "wave_type": "d", "mean_splitting_in_the_top_1_eV_of_filled_states_eV": 0.007, "mean_splitting_in_the_bottom_1_eV_of_empty_states_eV": 0.008, "largest_splitting_in_those_filled_states_eV": 0.06, "is_clearly_below_other_sorts_of_order": false, "best_other_order_less_best_altermagnet_meV_per_magnetic_atom": 0.2}, "structure": {"cell": {"a": 21.501, "b": 21.819, "c": 12.91}, "sites": [["Ba", "8a", 0, 0, 0], ["Ba", "8a", 0, 0, 0.4995], ["Ba", "16b", 0.0005, 0.2479, 0.9996], ["Mn", "16b", 0.0735, 0.3745, 0.2865], ["Mn", "16b", 0.1118, 0.376, 0.7525], ["Sn", "16b", 0.0696, 0.1251, 0.2103], ["Sn", "16b", 0.1132, 0.1245, 0.7498], ["S", "16b", 0.0286, 0.1238, 0.8687], ["S", "16b", 0.0312, 0.3757, 0.6272], ["S", "16b", 0.0452, 0.3743, 0.1086], ["S", "16b", 0.0466, 0.1262, 0.3905], ["S", "16b", 0.1237, 0.041, 0.1298], ["S", "16b", 0.1239, 0.042, 0.6268], ["S", "16b", 0.1229, 0.2086, 0.6296], ["S", "16b", 0.1241, 0.2085, 0.1277]], "relaxed_in": "r²SCAN+rVV10", "starting_structure": "a measured one from the Crystallography Open Database"}, "ground_state": {"method": "r²SCAN+rVV10", "program": "dft", "energy_above_hull_meV_per_atom": 7, "magnetic_order": "antiferromagnetic"}, "notes_on_the_results": {"notes": ["It is an altermagnet, of d-wave type. No translation or inversion takes one spin's atoms to the other's, but a twofold rotation does. So the two spins' bands are split, with a sign that changes across two surfaces through Γ. Of the orders that were searched, the best that isn't an altermagnet lies 1 meV per Mn higher. An order that alternates from cell to cell is no altermagnet. For each of the 4 distinct ways to double the cell, the one that is most like this order was also run, with no atom moved from this order's own relaxed structure. The lowest of those, which alternates across the (010) planes, lies within 0.5 meV per Mn of it, which is too close to rank. The energy that is given for the best other order counts the lowest of the doubled cells too.", "The splittings leave out spin–orbit coupling, and are between each band and the same band of the other spin at its k-point. A mean splitting is over a mesh of 251 k-points that is skewed to keep off the planes where symmetry allows no splitting. The largest splitting found in the top 1 eV of the filled states is 0.060 eV, between −0.06 and 0.00 eV from the valence top, at a point near k = (0.09, 0.58, 0.54). Bands are paired in order of energy, which understates a splitting where they cross. Here k is in the reciprocal axes of the conventional cell."]}, "run_times": {"this_property": ["r²SCAN+rVV10 single point with band energies (56 atoms, 3×3×3 k-mesh, bands at 125 k-points, spin-polarised): 8.6 min on 16 vCPUs (AMD EPYC).", "r²SCAN+rVV10 single point, 5 runs (spin-polarised): from 93 s (56 atoms, 24 k-points) to 4.0 min (112 atoms, 12 k-points) on 16 vCPUs, summing to 12 min.", "Together these used 5.5 vCPU-hours."]}}